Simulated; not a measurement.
{"formula": "Bi2Si2O7", "space_group": "C2/m", "property": "band gap under pressure", "method": {"name": "r²SCAN, from cells of slightly less and more volume with the shape and atoms relaxed, at 0 K", "program": "dft", "known_error": "In our tests of r²SCAN on nine mostly stiff crystals without moments, the gap's dE/d ln V was on average 1.0 eV from the measured one and its dE/dP 7 meV per GPa, though a soft crystal's error per GPa can be many times that."}, "notes": ["The slopes leave out spin–orbit coupling, which can change them.", "The remaining notes are on the crystal's structure and ground state.", "With spin–orbit coupling a gap in r²SCAN is usually too narrow, so it needn't be nearer the real one than the gap without."], "caution": "Some of these results are doubtful; see the notes after them.", "values": {"gap_slope_with_pressure_meV_per_GPa": null, "gap_slope_with_log_volume_eV": null, "least_direct_gap_slope_with_log_volume_eV": null, "hydrostatic_bulk_modulus_GPa": 96.2}, "structure": {"cell": {"a": 7.093, "b": 9.271, "c": 4.714, "beta": 99.98}, "sites": [["Bi", "4g", 0, 0.306, 0], ["Si", "4i", 0.2185, 0, 0.4285], ["O", "2c", 0, 0, 0.5], ["O", "4i", 0.3692, 0, 0.7355], ["O", "8j", 0.2503, 0.1455, 0.251]], "relaxed_in": "r²SCAN", "starting_structure": "a calculated one, made by putting other elements into a structure from the Materials Project or the Crystallography Open Database and relaxing it with the learned potential PET-OMat"}, "ground_state": {"method": "r²SCAN", "program": "dft", "energy_above_hull_meV_per_atom": 53, "band_gap_eV": 2.74, "band_gap_with_spin_orbit_eV": 2.28, "magnetic_order": "none"}, "notes_on_the_results": {"notes": ["With 2% less and more volume (steps of 0.02 in ln V), and the shape and atoms relaxed, the pressure changes by +1.89 and −1.96 GPa, which is a bulk modulus of 96.2 GPa. Each 1% of volume changes a by 0.07%, b by 0.81% and c by 0.18%, and the angles too.", "The r²SCAN gap changes by +37 meV when squeezed and by −25 meV when stretched. Those make no single slope. The squeezed side alone gives a dE/d ln V of −1.85 eV and the stretched side −1.23, and neither counts as a result.", "The least direct gap changes by +29 meV when squeezed and by −16 meV when stretched. Those make no single slope. The squeezed side alone gives a dE/d ln V of −1.45 eV and the stretched side −0.78, and neither counts as a result.", "In this method a strain lowers the structure's energy, so it is mechanically unstable, and these results are for it with its symmetry kept.", "The remaining notes are on the crystal's structure and ground state.", "Without spin–orbit coupling, a wide gap in r²SCAN of an oxide of Bi is typically within about 10% of the measured edge of absorption."]}, "run_times": {"this_property": ["r²SCAN relaxation in a fixed cell, 7 runs (11 atoms, 256 k-points): from 11 s (3 steps) to 20 s (6 steps) on 16 vCPUs (AMD EPYC), summing to 1.8 min.", "r²SCAN single point with band energies, 3 runs (11 atoms, 75 k-points, bands at 68 k-points): 10 to 11 s each on 4 vCPUs (AMD EPYC), summing to 32 s.", "Together these used 30 vCPU-minutes."]}}